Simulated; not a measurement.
{"formula": "SrInAlGe2", "space_group": "P3m1", "property": "orbital make-up of the electronic states", "method": {"name": "r²SCAN, with Löwdin's projections of the states", "program": "our DFT code", "known_error": "In our tests on 61 crystals, our DFT code and VASP agreed within 0.05 eV on a centre and 1 point on a share nine times in ten, but another choice of orbitals often changes a share by 10 to 60% of itself, and typically moves a centre by 0.1 eV, or by 0.3 for an early metal's d and 0.7 for a metal's p."}, "notes": ["Our DFT code projects the states on free atoms' orbitals, made orthogonal by Löwdin's method, and our own script averages over energy, so counts and shares are approximate.", "A shell's centre is the mean energy of the middle 80% of its filled states, over all its element's atoms, and its marks are the means around their 10% and 90% points. Its count includes its share of the bonds, so a formally empty shell has one too.", "Energies are from the Fermi level, and states are counted down to −17 eV. A shell may have gaps between its marks, so its centre is a mean and needn't be a level. Weight in a distant band can pull a mark far out, and the centre too.", "Densities of states are of both spins, and are converged to about 5%, except beside narrow peaks and in dips. Those at the Fermi level are averaged over about 0.1 eV, so beside a steep edge they take in its tail.", "The rest of the states lies in shells that aren't named, such as most elements' outer s, or in no orbital, as between the atoms. Most metals' empty p shells aren't projected on, so their neighbours' counts and shares take in part of that weight.", "The empty d shell of Sr is projected on for the shares, and not for the counts.", "The d shell of Sr is wide enough to take in part of the neighbours' states, so its weight at the Fermi level can be too high.", "These states are calculated without spin–orbit coupling, which would split In 5p."], "values": {"filled_shells": {"In 5s": {"electrons_per_atom": 1.0, "centre_eV": -6.66, "lower_mark_eV": -10.6, "upper_mark_eV": -3.5}, "In 5p": {"electrons_per_atom": 1.9, "centre_eV": -4.51, "lower_mark_eV": -9.6, "upper_mark_eV": -1.5}, "Al 3p": {"electrons_per_atom": 1.8, "centre_eV": -4.34, "lower_mark_eV": -9.6, "upper_mark_eV": -1.6}, "Ge 4s": {"electrons_per_atom": 1.4, "centre_eV": -8.58, "lower_mark_eV": -10.5, "upper_mark_eV": -4.2}, "Ge 4p": {"electrons_per_atom": 3.4, "centre_eV": -2.72, "lower_mark_eV": -5.6, "upper_mark_eV": -1.0}}, "states_at_the_fermi_level_per_eV_per_atom": 0.068, "mean_states_per_eV_per_atom_in_ranges_from_the_fermi_level": {"−1.5 to 0 eV": 0.31, "−0.3 to 0 eV": 0.06, "0 to 0.3 eV": 0.083, "0 to 1.5 eV": 0.28}, "shares_at_the_fermi_level_percent": {"Ge 4p": 48, "Sr 4d": 11, "In 5s": 8, "In 5p": 7, "Al 3p": 6, "Ge 4s": 6, "the rest": 15}, "states_at_the_fermi_level_per_eV_per_atom_of_its_element": {"Sr 4d": 0.037, "In 5s": 0.027, "In 5p": 0.024, "Al 3p": 0.02, "Ge 4s": 0.01, "Ge 4p": 0.081}}, "structure": {"cell": {"a": 4.375, "c": 7.55}, "sites": [["Sr", "1a", 0, 0, 0], ["In", "1b", "1/3", "2/3", 0.3723], ["Al", "1c", "2/3", "1/3", 0.6337], ["Ge", "1b", "1/3", "2/3", 0.7392], ["Ge", "1c", "2/3", "1/3", 0.2648]], "relaxed_in": "r²SCAN", "starting_structure": "a calculated one from the Open Quantum Materials Database"}, "ground_state": {"method": "r²SCAN", "program": "our DFT code", "energy_above_hull_meV_per_atom": 36, "magnetic_order": "none"}, "notes_on_the_results": {"notes": ["Within 1.5 eV of the Fermi level the density of states, per eV and atom and averaged over about 0.1 eV, is highest (0.74) at −1.45 eV. It stays above half of that from −2.48 to −1.02 eV, which reaches beyond those 1.5 eV. Within 1.5 eV of the Fermi level it is lowest (0.047) at −0.05 eV."]}, "run_times": {"this_property": ["Our DFT code, r²SCAN single point with density of states, 2 runs (5 atoms, 405 k-points, 2,601-point k-mesh for the density of states): 51 to 57 s each on 4 vCPUs (AMD EPYC).", "Of these, the runs added for the analysis of the shells (methods run: r²SCAN) used 3.4 vCPU-minutes.", "Of these, the runs added for the analysis of the Fermi level (methods run: r²SCAN) used 3.8 vCPU-minutes.", "A calculation may also rest on runs that weren't added for it."]}}